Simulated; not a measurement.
{"formula": "CsCl", "space_group": "Pm-3m", "property": "electronic permittivity and Born charges", "method": {"name": "HSE06 perturbation theory, with the ions held, on the structure from r²SCAN+rVV10", "program": "dft", "known_error": "In our tests of HSE06 on 19 crystals without moments, the electronic permittivity was typically 2% from the measured one, and at worst 35% too low."}, "notes": ["The indices and the reflectance, at normal incidence, hold well below the gap and above the vibrations, and the polarisability is by Clausius and Mossotti's relation.", "The structure's stability wasn't tested in HSE06.", "The remaining notes are on the crystal's structure and ground state.", "The gap of a halide in r²SCAN+rVV10 is typically 25 to 35% too narrow, by our tests."], "structure": {"cell": {"a": 4.085}, "sites": [["Cs", "1a", 0, 0, 0], ["Cl", "1b", 0.5, 0.5, 0.5]], "relaxed_in": "r²SCAN+rVV10", "starting_structure": "a measured one from the Crystallography Open Database"}, "values": {"electronic_permittivity": 2.74, "refractive_index": 1.66, "principal_refractive_indices": [1.656, 1.656, 1.656], "birefringence": 0.0, "reflectance_below_the_gap": 0.061, "electronic_polarisability_Å3_per_formula_unit": 5.98, "electronic_permittivity_tensor": [[2.74, 0, 0], [0, 2.74, 0], [0, 0, 2.74]], "born_charges_e": [{"site": "Cs", "mean": 1.32}, {"site": "Cl", "mean": -1.32}]}, "measured": ["The measured electronic permittivity is 2.67 (quoted by Buongiorno Nardelli et al., arXiv:cond-mat/9408044, 1994).", "The measured refractive index is 1.639, for white light, by immersion in oils, on a powder (Swanson and Fuyat, NBS Circular 539, 1953).", "An index that is measured with visible or near-infrared light lies above its long-wavelength limit, and the more so the nearer the light is to the gap.", "Measured: electronic permittivity 2.67.", "Measured: electronic permittivity 2.6 (CsCl type, infrared reflectivity oscillator fit).", "Measured: electronic permittivity 2.62 (optical frequencies).", "Measured: refractive index 1.62 (cubic, single crystal, at 2000 nm, 298 K).", "Measured: refractive index 1.642 (at 589 nm, coordination number 8).", "Measured: refractive index 1.64 (cubic, single crystal, at 589 nm, 298 K)."], "ground_state": {"method": "r²SCAN+rVV10", "program": "dft", "energy_above_hull_meV_per_atom": 0, "magnetic_order": "none"}, "run_times": {"this_property": ["HSE06 single point (2 atoms, 32 k-points): 4 s on 16 vCPUs (AMD EPYC).", "HSE06 DFPT permittivity and Born charges with their ground state (2 atoms, 32 k-points, 32-point k-mesh for the field's response in a reduced basis, 384-point k-mesh for the sum of the electric susceptibility, 3×3×3 k-mesh for the exact exchange in that response): 43 s on 16 vCPUs (AMD EPYC).", "Together these used 13 vCPU-minutes."]}}